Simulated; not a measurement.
{"formula": "Ca2Pd3Au4", "space_group": "Fmmm", "property": "optical response and colour of a metal", "method": {"name": "r²SCAN", "program": "dft", "known_error": "In our tests on 21 metals, its reflectance near 633 nm missed the measured one by 4 percentage points in the median, but by 19 to 28 in copper, TiN and AuAl₂, and in an earlier test by 38 in VN."}, "notes": ["The spectrum is that of independent particles, without local fields or spin–orbit coupling. The free electrons' damping isn't calculated, but taken as 0.1 eV. The transitions between bands are smeared by 0.1 eV, and their lifetimes, which would smooth peaks and dips, are left out.", "A reflectance is a flat surface's at normal incidence, and the colour is that of its mirror reflection in daylight. They and ε are means over polarisations. The film is free-standing and has that mean ε, and the sunlight is AM1.5G. The sphere is far smaller than the wavelength, and a value for a range is a mean over photon energy.", "r²SCAN puts the filled d bands of Au too high, so any transitions from them begin too low, in a true metal by some tenths of an eV.", "The lowest plasmon is taken as the first energy at which ε₁ rises through zero with an ε₂ under 2, or under 5 if that zero is sharp."], "structure": {"cell": {"a": 5.344, "b": 9.274, "c": 13.734}, "sites": [["Ca", "8i", 0, 0, 0.37], ["Pd", "4a", 0, 0, 0], ["Pd", "8e", 0.25, 0.25, 0], ["Au", "16m", 0, 0.1605, 0.1707]], "relaxed_in": "r²SCAN", "starting_structure": "a calculated one from the Alexandria database"}, "values": {"unscreened_plasma_energy_of_free_electrons_eV": 4.32, "least_unscreened_plasma_energy_over_polarisations_eV": 4.05, "polarisation_of_plasmon_and_onset": "along b", "lowest_plasmon_eV": null, "interband_onset_eV": null, "reflectance_percent": {"450 nm": 55, "550 nm": 61, "633 nm": 62, "650 nm": 63}, "permittivity_at_633_nm": {"ε1": -7.9, "ε2": 19}, "interband_ε2": {"0.5 eV": 23, "0.75 eV": 36, "1 eV": 46, "1.25 eV": 34, "1.5 eV": 29, "2 eV": 18, "3 eV": 7.6, "5 eV": 5.5}, "plasmonic_quality_−ε1/ε2_at_633_nm": 0.42, "colour_CIELAB": {"L*": 82, "a*": -1, "b*": 5, "C*": 5}, "sunlight_absorbed_by_an_opaque_piece_percent": 38, "daylight_through_a_10_nm_film_percent": 27, "width_of_hyperbolic_range_eV": 0.0, "absorption_of_a_small_sphere_in_water_um2_per_um3": {"400 to 700 nm": 21, "700 to 1350 nm": 4.6}, "mean_interband_ε2_from_800_to_2500_nm": 36}, "ground_state": {"method": "r²SCAN", "program": "dft", "energy_above_hull_meV_per_atom": 0, "magnetic_order": "none"}, "notes_on_the_results": {"notes": ["The free electrons' plasma energy is 4.32 eV (4.0 along a, 4.5 along b and 4.4 along c). The plasmon is given for light polarised along b, where the crystal conducts best. That polarisation's ε₁ first rises through zero at 1.05 eV, but with an ε₂ of 24 that is too damped to count as a plasmon. That polarisation has no plasmon up to 24 eV.", "Up to 8 eV, the mean ε₂ of the transitions between bands has a local peak of 47 at 1.0 eV. For light polarised along b, the ε₂ of the transitions between bands is already over 1 at 0.3 eV, the lowest energy that is looked at, so no onset is given.", "At 633 nm, by axis, ε is −4.7 + 19i along a, −2.8 + 19i along b and −16 + 19i along c. Depending on the polarisation, it reflects 58% along a, 56% along b and 72% along c, a contrast of 16 points.", "The absorption of a small sphere of it in water has no strong, clear peak between 0.5 and 5 eV, but rises to 72 μm² per μm³ by 5 eV. The sphere's plasmon needs ε₁ near −3.5 and a small ε₂.", "From 4.11 eV to 5.56 eV, ε₁ is negative for one polarisation and positive for another, and that is the widest of several such stretches. But to count as hyperbolic it has to be larger in size than ε₂ in both, and no such range is 0.05 eV wide. Within that stretch it comes nearest at 4.60 eV, where ε is 0.69 + 6.0i along a, −1.0 + 6.3i along b and −0.89 + 4.8i along c."]}, "run_times": {"this_property": ["r²SCAN single point with independent-particle optics (9 atoms, 384 k-points, 192-point k-mesh for the optics, 151 bands, k·p interpolation between the k-points): 2.1 min on 4 vCPUs (AMD EPYC)."]}}